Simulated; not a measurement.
{"material": "amorphous SiO₂/largely crystalline HfO₂ with an oxide layer of 50% Gd and 50% Ta", "family": "dipole layers between amorphous silica and largely crystalline hafnia", "design": {"dopant": "Gd", "codopant": "Ta", "share": 50}, "added_cations_1e14_per_cm2": {"Gd": 3.63, "Ta": 3.63}, "method": "Learned potentials made this structure. NEP89 quenched the two films, and PET-MAD relaxed them, and then, with every mass set to 25 u, melted the middle of the stack at 5000 K, held it at 3200 K for 4.5 ps, cooled it to 1400 K in 9 ps and then to 100 K, and relaxed it. r²SCAN in VASP at 420 eV (PAW, Γ point, dipole correction) then relaxed it for up to 12 steps, towards 0.12 eV/Å. Atoms tagged 0 stayed where the potentials put them, and those tagged 2 moved as one body. A threshold shift is the vacuum step of a blank, which is the same stack with a layer of HfO₂, less this stack's. The learned potential is poor for open 4f shells, so it melted Y in place of Gd, and only the DFT relaxation tells the two apart. There Gd is trivalent, with its 4f electrons held in the core, so their levels are left out of the gap. Our DFT code has no PAW file of Eu, Gd or Yb with 4f in the core, so VASP calculated these cells. The undoped ones are our DFT code's.", "check_against_measurements": "This method missed its check: for six elements, differences between mean shifts were 0.32 V off, where 0.25 was allowed and predicting no change gives 0.44. That supports a large change's direction, and not its size. The other quantities are unchecked. Measured with Gd alone, in other stacks: about −0.35 V from a cap of unknown dose, though +0.11 V without the gate's silicon overlayer (Caraveo-Frescas et al., Applied Physics Letters, 2012).", "limits": "There is no silicon channel, gate metal or fixed charge, and the layer was put at the interface by hand. The potentials have no explicit long-range electrostatics. PET-MAD's energies favour large dipoles more than r²SCAN's do, so it probably exaggerates differences between layers. The slab's free faces can set its gap. The melt's height is fixed by an assumed volume for each oxide, which the added thickness mostly repeats.", "note": "This is one small glass. Its step scatters from glass to glass by 0.6 to 1.2 V, depending on the layer, so only the mean of many is a prediction. A state's shares are of its weight inside VASP's PAW spheres, and another division would give other shares.", "zero_of_the_shifts": "The blank only adds HfO₂ to HfO₂, which should shift nothing, yet its vacuum step lies 0.26 ± 0.05 V from that of the stack with no layer, for an unknown cause. So the zero of these shifts is unsure by about that much, and those from the blank were mostly more negative than the measured ones. This layer's mean shift is negative from the blank and positive from the stack with no layer, so the calculation doesn't show which way it moves a threshold.", "threshold_shift_of_all_cells_V": {"mean": -0.164, "standard_error": 0.07, "cells": 128, "mean_from_the_stack_with_no_layer": 0.1}, "r2SCAN": {"vacuum_step_hafnia_less_silica_eV": -1.311, "slab_gap_eV": 4.398, "highest_filled_state_shares": {"O": 0.95, "Si": 0.0, "Hf": 0.05, "Gd": 0.0, "Ta": 0.0}, "lowest_empty_state_shares": {"O": 0.13, "Si": 0.01, "Hf": 0.05, "Gd": 0.04, "Ta": 0.77}, "threshold_shift_V": 0.764, "largest_force_left_eV_per_angstrom": 0.829, "dopants": {"Gd": {"effective_coordination_number": 5.16, "oxygen_bond_angstrom": 2.297, "share_of_its_oxygens_on_Si": 0.1, "share_of_its_oxygens_on_Hf": 0.65}, "Ta": {"effective_coordination_number": 4.71, "oxygen_bond_angstrom": 1.918, "share_of_its_oxygens_on_Si": 0.22, "share_of_its_oxygens_on_Hf": 0.39}}, "Si_O_Si_bridges": 45, "oxygens_on_one_Si": 6, "O_O_bonds": 0}, "structure_from_the_learned_potentials": {"cell_angstrom": [10.5, 10.5, 29.0], "elements": "O O Si Si O O O O O Si O O O Si Si Si O O Si O Si O O Si O Si O Si O O O O O O O Si Si O Si O Si Si Si O O O Si Si O Si O O O O Si O O Si O O O O O O Si O O O O O Si O Hf O O O O Hf Hf Hf O O O O O Hf O Hf O Hf O O O O Hf Hf O O Hf O O O Hf Hf Hf O O O O Hf O O Hf O O Hf Hf O O O O O O O O Hf O Hf O O O O Hf O O O Hf Hf O Hf O O Hf O O Gd O Ta O O O O O O O O Gd O Ta O O Gd Ta O Gd O O Ta", "tags": "010111000101001111101011001110110110000000100001010000011011101101010011221212221111212121112222121211121222112221121122122111121112122122211212111111111111111111111111", "positions_angstrom": [[4.548, 9.423, 6.044], [9.852, 3.524, 9.083], [1.286, 8.733, 8.653], [0.759, 2.762, 9.376], [3.605, 1.734, 12.9], [4.169, 0.056, 9.95], [8.358, 1.677, 8.214], [8.595, 7.397, 7.507], [8.01, 4.345, 7.319], [4.365, 6.534, 10.092], [7.079, 8.586, 5.554], [0.865, 1.831, 10.675], [4.397, 6.359, 8.431], [4.321, 5.8, 6.934], [5.116, 9.575, 10.874], [4.181, 0.375, 13.558], [8.821, 8.518, 9.801], [7.886, 4.696, 11.766], [9.26, 5.525, 11.377], [0.946, 1.65, 8.196], [9.357, 7.287, 8.944], [2.76, 8.645, 7.965], [6.051, 1.574, 9.452], [3.943, 3.052, 12.052], [8.089, 6.135, 5.328], [7.242, 4.876, 5.974], [6.727, 9.737, 10.659], [4.427, 1.584, 9.446], [4.911, 9.955, 12.438], [6.336, 0.711, 5.072], [4.634, 8.089, 10.471], [2.831, 6.147, 10.56], [6.229, 2.314, 7.111], [6.27, 5.596, 13.718], [2.728, 4.129, 12.155], [0.662, 1.818, 6.585], [0.393, 9.435, 5.978], [3.767, 2.085, 8.046], [6.037, 2.273, 5.514], [2.039, 2.406, 6.009], [8.977, 3.139, 7.783], [6.831, 1.205, 8.112], [0.384, 0.3, 10.869], [0.237, 0.528, 5.679], [6.647, 10.227, 7.491], [4.456, 2.57, 5.373], [3.451, 2.866, 6.628], [8.313, 9.544, 10.921], [1.895, 8.942, 5.536], [1.901, 4.849, 10.936], [9.952, 2.892, 6.5], [6.951, 3.549, 5.002], [3.434, 4.455, 6.91], [9.718, 8.455, 5.385], [8.378, 7.651, 5.92], [3.951, 2.663, 10.498], [1.825, 3.959, 9.567], [3.227, 8.516, 6.391], [9.27, 0.331, 10.637], [0.332, 5.0, 11.403], [0.714, 0.055, 12.414], [3.613, 6.975, 6.064], [5.435, 3.568, 12.426], [5.493, 5.714, 10.969], [6.135, 9.835, 5.993], [8.973, 6.012, 9.852], [0.512, 7.299, 8.829], [7.805, 8.62, 14.797], [0.296, 9.447, 7.591], [5.799, 5.492, 6.368], [6.299, 4.96, 12.231], [1.185, 9.663, 9.988], [1.351, 0.035, 22.468], [5.186, 8.789, 21.989], [7.025, 6.964, 16.661], [10.482, 0.039, 23.941], [1.105, 6.98, 20.363], [9.188, 1.785, 23.568], [1.35, 7.035, 22.467], [9.188, 8.784, 23.571], [1.62, 6.814, 16.55], [6.291, 1.805, 18.481], [3.751, 0.019, 19.957], [1.04, 8.731, 18.509], [5.231, 7.038, 23.947], [7.604, 7.038, 18.675], [8.042, 0.035, 23.997], [4.927, 5.282, 19.818], [2.463, 1.785, 22.185], [10.296, 5.231, 19.929], [3.851, 1.467, 17.821], [8.864, 1.738, 18.178], [10.483, 7.038, 23.942], [8.042, 3.536, 23.995], [3.935, 8.784, 23.572], [6.599, 7.035, 22.473], [9.543, 6.536, 15.257], [10.435, 5.291, 21.984], [2.245, 10.491, 18.397], [7.711, 1.786, 22.185], [4.888, 8.32, 15.462], [9.09, 0.094, 20.107], [7.518, 3.459, 18.586], [1.35, 3.535, 22.468], [4.869, 8.794, 19.835], [8.042, 7.034, 23.998], [5.231, 0.037, 23.946], [7.711, 5.286, 22.184], [1.304, 1.92, 14.774], [4.831, 1.769, 19.895], [7.713, 8.785, 22.185], [5.231, 3.537, 23.947], [3.935, 5.285, 23.573], [3.763, 5.592, 18.121], [0.998, 3.519, 20.402], [3.936, 1.784, 23.574], [7.615, 0.026, 18.688], [6.458, 5.211, 18.429], [10.436, 8.79, 21.985], [5.185, 5.29, 21.99], [3.826, 3.495, 19.688], [10.482, 3.537, 23.94], [2.79, 3.536, 23.995], [6.323, 7.051, 20.284], [3.49, 8.717, 18.057], [10.325, 1.846, 19.858], [6.31, 3.511, 20.327], [6.6, 0.034, 22.474], [6.316, 10.475, 20.294], [9.038, 3.604, 19.892], [9.091, 6.977, 20.086], [2.79, 0.035, 23.996], [2.341, 7.029, 18.697], [10.435, 1.79, 21.983], [2.464, 8.786, 22.181], [1.101, 0.132, 20.238], [9.187, 5.285, 23.57], [6.599, 3.536, 22.473], [5.184, 1.791, 21.989], [5.446, 1.855, 16.47], [4.412, 3.569, 16.19], [2.79, 7.035, 23.995], [10.142, 8.801, 19.899], [2.463, 5.286, 22.183], [9.786, 0.272, 15.053], [5.995, 5.133, 15.81], [1.129, 5.286, 18.409], [6.52, 8.741, 16.131], [0.415, 4.032, 16.165], [1.719, 10.307, 16.412], [8.717, 8.799, 18.325], [2.914, 9.989, 14.064], [0.606, 8.54, 14.297], [5.096, 0.803, 14.82], [1.102, 1.833, 18.201], [9.365, 6.645, 12.554], [2.743, 3.603, 17.717], [6.855, 0.088, 16.689], [0.981, 0.21, 14.265], [6.231, 8.742, 18.296], [8.691, 9.103, 12.426], [2.709, 8.534, 15.733], [9.368, 7.998, 13.857], [3.798, 7.081, 20.152], [10.247, 1.899, 16.361], [7.056, 3.286, 16.492], [9.092, 5.518, 17.969], [0.02, 5.741, 16.622]]}, "structure_after_r2SCAN": {"cell_angstrom": [10.5, 10.5, 29.0], "elements": "O O Si Si O O O O O Si O O O Si Si Si O O Si O Si O O Si O Si O Si O O O O O O O Si Si O Si O Si Si Si O O O Si Si O Si O O O O Si O O Si O O O O O O Si O O O O O Si O Hf O O O O Hf Hf Hf O O O O O Hf O Hf O Hf O O O O Hf Hf O O Hf O O O Hf Hf Hf O O O O Hf O O Hf O O Hf Hf O O O O O O O O Hf O Hf O O O O Hf O O O Hf Hf O Hf O O Hf O O Gd O Ta O O O O O O O O Gd O Ta O O Gd Ta O Gd O O Ta", "tags": "010111000101001111101011001110110110000000100001010000011011101101010011221212221111212121112222121211121222112221121122122111121112122122211212111111111111111111111111", "positions_angstrom": [[4.548, 9.423, 6.044], [9.849, 3.499, 9.097], [1.286, 8.733, 8.653], [0.746, 2.721, 9.394], [3.458, 1.639, 13.09], [4.266, -0.195, 9.554], [8.358, 1.677, 8.214], [8.595, 7.397, 7.507], [8.01, 4.345, 7.319], [4.367, 6.402, 10.078], [7.079, 8.586, 5.554], [0.807, 1.797, 10.698], [4.397, 6.359, 8.431], [4.321, 5.8, 6.934], [5.108, 9.455, 10.669], [3.963, 0.119, 13.401], [8.831, 8.436, 9.826], [7.867, 4.44, 11.59], [9.196, 5.39, 11.286], [0.946, 1.65, 8.196], [9.363, 7.24, 8.93], [2.76, 8.645, 7.965], [6.011, 1.587, 9.446], [3.826, 2.793, 12.02], [8.089, 6.135, 5.328], [7.242, 4.876, 5.974], [6.709, 9.692, 10.548], [4.392, 1.416, 9.368], [4.699, 9.98, 12.133], [6.336, 0.711, 5.072], [4.712, 7.916, 10.502], [2.835, 6.07, 10.589], [6.229, 2.314, 7.111], [6.201, 5.163, 13.573], [2.726, 3.995, 12.117], [0.662, 1.818, 6.585], [0.393, 9.435, 5.978], [3.767, 2.085, 8.046], [6.037, 2.273, 5.514], [2.039, 2.406, 6.009], [8.977, 3.139, 7.783], [6.831, 1.205, 8.112], [0.35, 0.26, 10.915], [0.237, 0.528, 5.679], [6.647, 10.227, 7.491], [4.456, 2.57, 5.373], [3.451, 2.866, 6.628], [8.276, 9.506, 10.865], [1.895, 8.942, 5.536], [1.886, 4.783, 10.94], [9.952, 2.892, 6.5], [6.951, 3.549, 5.002], [3.434, 4.455, 6.91], [9.718, 8.455, 5.385], [8.378, 7.651, 5.92], [3.659, 2.144, 10.566], [1.832, 3.901, 9.573], [3.227, 8.516, 6.391], [9.244, 0.283, 10.604], [0.312, 4.976, 11.399], [0.606, 0.052, 12.484], [3.613, 6.975, 6.064], [5.384, 3.236, 12.16], [5.47, 5.468, 10.854], [6.135, 9.835, 5.993], [8.963, 5.928, 9.773], [0.512, 7.299, 8.829], [7.409, 8.254, 14.582], [0.296, 9.447, 7.591], [5.799, 5.492, 6.368], [6.269, 4.633, 12.055], [1.179, 9.644, 10.018], [0.777, -0.628, 22.186], [4.612, 8.126, 21.707], [6.645, 6.404, 16.42], [9.909, -0.624, 23.659], [0.59, 6.303, 20.048], [8.614, 1.122, 23.286], [0.776, 6.372, 22.185], [8.614, 8.12, 23.289], [1.246, 6.137, 16.257], [5.827, 1.177, 18.312], [3.217, -0.645, 19.671], [0.532, 8.079, 18.204], [4.657, 6.375, 23.665], [7.1, 6.411, 18.456], [7.469, -0.628, 23.715], [4.383, 4.611, 19.529], [1.889, 1.122, 21.903], [9.804, 4.597, 19.635], [3.42, 0.796, 17.539], [8.355, 1.109, 18.049], [9.91, 6.375, 23.66], [7.469, 2.873, 23.713], [3.362, 8.121, 23.29], [6.026, 6.372, 22.191], [9.183, 6.445, 15.198], [9.862, 4.628, 21.702], [1.751, 9.795, 18.146], [7.137, 1.122, 21.903], [4.558, 7.732, 15.1], [8.597, -0.578, 19.898], [7.025, 2.84, 18.437], [0.777, 2.872, 22.186], [4.335, 8.109, 19.564], [7.468, 6.371, 23.716], [4.658, -0.626, 23.664], [7.138, 4.623, 21.902], [1.01, 1.529, 15.154], [4.288, 1.1, 19.63], [7.14, 8.122, 21.903], [4.658, 2.874, 23.665], [3.361, 4.622, 23.291], [3.244, 4.904, 17.848], [0.477, 2.868, 20.113], [3.362, 1.121, 23.292], [7.117, -0.619, 18.539], [5.955, 4.572, 18.149], [9.862, 8.127, 21.703], [4.611, 4.627, 21.708], [3.307, 2.812, 19.371], [9.909, 2.874, 23.658], [2.216, 2.873, 23.713], [5.776, 6.39, 20.018], [3.015, 8.02, 17.827], [9.844, 1.182, 19.588], [5.761, 2.9, 20.083], [6.026, -0.629, 22.192], [5.756, 9.817, 20.058], [8.533, 2.996, 19.685], [8.569, 6.334, 19.853], [2.217, -0.628, 23.714], [1.858, 6.346, 18.374], [9.862, 1.127, 21.701], [1.89, 8.123, 21.899], [0.584, -0.548, 19.978], [8.613, 4.622, 23.288], [6.025, 2.873, 22.191], [4.61, 1.128, 21.707], [5.107, 1.224, 16.321], [4.145, 2.931, 15.974], [2.216, 6.372, 23.713], [9.647, 8.14, 19.623], [1.889, 4.623, 21.901], [9.486, -0.254, 14.872], [5.749, 4.5, 15.594], [0.585, 4.594, 18.05], [6.128, 8.177, 15.906], [-0.551, 3.635, 15.56], [1.496, 9.589, 16.149], [8.208, 8.164, 18.108], [2.721, 9.684, 13.85], [0.46, 8.212, 14.067], [4.97, 0.235, 14.648], [0.553, 1.106, 17.911], [9.108, 6.528, 12.452], [2.274, 2.852, 17.303], [6.515, -0.49, 16.545], [0.825, -0.119, 14.376], [5.737, 8.12, 18.062], [8.552, 9.093, 12.392], [2.378, 7.807, 15.3], [9.124, 7.88, 13.752], [3.27, 6.392, 19.87], [9.369, 1.519, 16.081], [6.824, 2.59, 16.301], [8.575, 4.934, 17.743], [-0.514, 5.251, 16.36]]}, "run_times": ["melt and quench of 2 cells with the learned potential PET-MAD, 64 runs (168 atoms): 2,312 to 5,656 s each on 4 vCPUs (AMD EPYC, Intel Xeon).", "r²SCAN relaxation in VASP, 128 runs (168 atoms): 1,260 to 5,704 s each on 16 vCPUs (AMD EPYC, Intel Xeon).", "HSE06 single point in VASP, 4 runs (168 atoms): 2,047 to 4,325 s each on 16 vCPUs (AMD EPYC)."]}